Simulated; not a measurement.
{"formula": "NiGaTeO6", "space_group": "P-31c", "property": "band gap and magnetic moments under pressure", "method": {"name": "r²SCAN+U (U = 2.4 eV on Ni), from cells of slightly less and more volume with the shape and atoms relaxed, at 0 K", "program": "dft", "known_error": "In our tests of r²SCAN on nine mostly stiff crystals without moments, the gap's dE/d ln V was on average 1.0 eV from the measured one and its dE/dP 7 meV per GPa, though a soft crystal's error per GPa can be many times that, and those tests say nothing of a magnet's slopes."}, "notes": ["The slopes leave out spin–orbit coupling, which can change them.", "The remaining notes are on the crystal's structure and ground state.", "In our tests on oxides, the gap in r²SCAN with a U missed measured ones by 0.5 eV on average, and was about as often too wide as too narrow.", "r²SCAN+U can choose the wrong magnetic order, or give one to a crystal that really has none."], "caution": "The crystal's structure or ground state is in some doubt; see the notes after the results.", "structure": {"cell": {"a": 5.076, "c": 8.599}, "sites": [["Ni", "2b", 0, 0, 0], ["Ga", "2c", "1/3", "2/3", 0.25], ["Te", "2d", "2/3", "1/3", 0.25], ["O", "12i", 0.0069, 0.3515, 0.6294]], "relaxed_in": "r²SCAN+U (U = 2.4 eV on Ni)", "starting_structure": "a calculated one from the Alexandria database"}, "values": {"gap_slope_with_pressure_meV_per_GPa": -21.1, "gap_slope_with_log_volume_eV": 3.0, "least_direct_gap_slope_with_log_volume_eV": 3.1, "log_moment_slope_with_log_volume": 0.25, "hydrostatic_bulk_modulus_GPa": 142}, "ground_state": {"method": "r²SCAN+U", "program": "dft", "energy_above_hull_meV_per_atom": 145, "band_gap_eV": 0.24, "band_gap_with_spin_orbit_eV": 0.24, "magnetic_order": "antiferromagnetic"}, "notes_on_the_results": {"notes": ["With 1% less and more volume (steps of 0.01 in ln V), and the shape and atoms relaxed, in the same magnetic order, the pressure changes by +1.46 and −1.38 GPa, which is a bulk modulus of 142 GPa. Each 1% of volume changes a by 0.24% and c by 0.53%.", "The r²SCAN+U gap changes by −30 meV when squeezed and by +30 meV when stretched, so dE/d ln V is 3.00 eV and dE/dP is −21.1 meV per GPa.", "The least direct gap changes by −31 meV when squeezed and by +31 meV when stretched, so its dE/d ln V is 3.10 eV and its dE/dP is −21.8 meV per GPa.", "The integral of the spin density's size, which is 0.34 μB per atom, changes by −0.26% when squeezed and by +0.24% when stretched, so d ln m/d ln V is 0.25.", "The remaining notes are on the crystal's structure and ground state.", "In its magnetic order, a distortion strains the crystal by up to 2.8% and shifts atoms by up to 0.08 Å, which is averaged out in the structure that is given.", "The ground state's band edges weren't searched for again with spin–orbit coupling, so its gap with that may be too wide."]}, "run_times": {"this_property": ["r²SCAN+U relaxation in a fixed cell, 7 runs (36 atoms, 108 k-points, spin-polarised): from 44 s (2 steps) to 2.0 min (6 steps) on 16 vCPUs (AMD EPYC), summing to 8.8 min.", "r²SCAN+U single point with band energies, 3 runs (36 atoms, 108 k-points, spin-polarised): from 83 s (bands at 126 k-points) to 89 s (bands at 124 k-points) on 16 vCPUs (AMD EPYC), summing to 4.3 min.", "Together these used 3.5 vCPU-hours."]}}